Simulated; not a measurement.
{"material": "ErGa₃ on 4H-SiC(000-1)", "family": "contacts to silicon carbide", "design": {"semiconductor": "4H-SiC", "face": "(000-1)", "contact": "ErGa3"}, "name": "ErGa₃ on 4H-SiC(000-1)", "semiconductor": "4H-SiC", "semiconductor_face": "(000-1)", "contact": "ErGa3", "contact_structure": "relaxed from COD 1525486", "contact_space_group": "Pm-3m", "spin": "none, so any magnetic order is left out", "terminating_element": null, "segregated_element": null, "method": "Periodic cells of alternating semiconductor and contact, each with two interfaces and its own orientation of the contact, which takes the strain. The learned potential PET-MAD chose each cell's endings and arrangement. Our DFT code then relaxed all but the semiconductor's middle in r²SCAN (PAW, 480 eV). A barrier joins r²SCAN's Fermi level to the bulk's HSE06 band edges through the electrostatic potential in that middle, with spin–orbit coupling in the valence edge. It is the named face's, and the interface energy is the mean of that face's and the opposite one's. The interface energy is against the bulk semiconductor and the strained contact, whose strain energy is the learned potential's, at the chemical potentials given, which are in the middle of any range that is left free, and against the pure element for any added atoms. That with no reservoir has each cell at the potentials that favour it least, of those that the two crystals allow. A relaxation has settled once its forces are under 0.12 eV/Å and the next step promises under 0.03 eV, or once they are under 0.35 eV/Å and two steps have gained under 0.03 eV.", "check_against_measurements": {"summary": "This method failed its comparison with measurements on such contacts. Against 8 published barriers of cleanly laid or reacted contacts on bare 6H-SiC, it was 0.39 eV off (root mean square), and 0.18 eV too high on average. Seven more, on oxygen-covered 3C-SiC, were 0.71 eV too low. Over all 15, the difference between two contacts was 0.51 eV off, which is worse than the 0.41 eV of predicting none, and had the right sign in only 12 of 23 pairs that differ by 0.2 eV or more. Most compounds, and interface energies, are unchecked. The calculated gaps are 0.11 to 0.14 eV under the measured ones in Hara's thesis (Kyoto University). So these values are this method's, and aren't known to be a real contact's.", "properties": {}}, "known_limit": "Where our DFT code holds a lanthanide's 4f shell in the core, it uses pslibrary's PAW files with an added f projector. That projector was set by agreement with VASP, so a repeat in VASP isn't wholly independent.", "notes": ["with one cell, the barrier is that of the arrangement found, and another search could give a different one", "on this polar face the barrier is rough, as the potential's slope in the semiconductor's middle is followed in a straight line to the face", "the 4f electrons of Er are held in the core, as for a trivalent atom", "every interface is clean and at 0 K; the search lets the outer 3 to 4 Å of each crystal mix, which for a reactive metal can take up most or all of the contact, as that may be only 11 Å thick", "the search is short and can miss the lowest arrangement, and the barriers have no image lowering or band bending", "the k-mesh is shifted to leave out the zone's centre, so states at a band's very edge aren't sampled; a negative barrier means that the Fermi level lies in the band, and its size is rough", "VASP supplied the band edges' small steps from the k-mesh to the true extrema, and the spin–orbit shift", "the learned potential was given Y in place of Er", "the search could add or remove outer atoms, so the element that meets the contact needn't be the one that usually ends this face"], "electron_barrier_eV": 1.73, "hole_barrier_eV": 1.4, "hse06_band_gap_eV": 3.14, "interface_energy_J_per_m2": 1.44, "interface_energy_with_no_reservoir_J_per_m2": 1.79, "values_are": "means over the cells", "cells_without_a_result": 0, "barrier_standard_error_eV": 0.27, "barrier_standard_error_is": "from the 0.27 eV by which such a contact's cells usually scatter", "chemical_potentials_against_the_elements_eV": {"Si": -0.36, "C": -0.36, "Er": -1.09, "Ga": -0.36}, "cells": [{"contact_face": "(111)", "contact_strains_percent": [3.5, 3.5], "area_angstrom2": 32.8, "formula": "C36Er7Ga17Si36", "electron_barrier_eV": 1.73, "hole_barrier_eV": 1.4, "interface_energy_J_per_m2": 1.44, "rough_electron_barrier_at_the_opposite_face_eV": 1.99, "k_mesh": [6, 6, 1], "largest_force_eV_per_angstrom": 0.115, "relaxation_settled": true, "thickest_mixed_layer_angstrom": 0.0, "contact_atoms": 24, "contact_atoms_over_3.6_angstrom_from_the_semiconductors": 17, "structure_from_the_learned_potential": {"lattice_angstrom": [[6.152, 0.0, 0.0], [3.076, 5.327, 0.0], [3.071, -0.01, 38.083]], "species": ["Ga", "Ga", "Ga", "Er", "Ga", "Er", "Ga", "Ga", "Ga", "Si", "Si", "Si", "Si", "C", "C", "C", "C", "Si", "Si", "Si", "Si", "C", "C", "C", "C", "Si", "Si", "Si", "Si", "C", "C", "C", "C", "Si", "Si", "Si", "Si", "C", "C", "C", "C", "Si", "Si", "Si", "Si", "C", "C", "C", "C", "Si", "Si", "Si", "Si", "C", "C", "C", "C", "Si", "Si", "Si", "Si", "C", "C", "C", "C", "Si", "Si", "Si", "Si", "C", "C", "C", "C", "Si", "Si", "Si", "Si", "C", "C", "C", "C", "Ga", "Er", "Er", "Er", "Ga", "Ga", "Ga", "Ga", "Ga", "Ga", "Er", "Ga", "Ga", "Ga", "Er"], "cartesian_positions_angstrom": [[1.536, 1.154, -16.243], [2.852, 3.426, -16.242], [6.378, 3.428, -16.24], [4.612, 0.89, -15.495], [4.61, 4.449, -14.516], [1.539, 2.67, -13.632], [3.267, 0.115, -12.82], [5.96, 0.121, -12.819], [4.616, 2.447, -12.822], [1.54, 2.668, -10.444], [6.147, 5.327, -10.389], [4.615, 2.675, -10.389], [3.084, 5.328, -10.389], [4.615, 0.891, -9.766], [1.539, 0.895, -9.766], [3.074, 3.554, -9.766], [6.156, 3.553, -9.766], [3.075, 3.554, -7.878], [4.614, 0.891, -7.873], [1.539, 0.892, -7.878], [6.154, 3.554, -7.878], [4.614, 4.442, -7.255], [6.152, 1.779, -7.254], [3.076, 1.779, -7.253], [7.69, 4.442, -7.252], [3.076, 1.778, -5.356], [4.614, 4.442, -5.357], [6.152, 1.778, -5.357], [7.689, 4.442, -5.355], [4.614, 0.89, -4.722], [6.151, 3.553, -4.722], [1.538, 0.89, -4.722], [3.076, 3.554, -4.722], [4.614, 0.888, -2.832], [6.152, 3.552, -2.832], [1.538, 0.888, -2.832], [3.076, 3.552, -2.832], [0.0, 0.0, -2.209], [7.69, 2.664, -2.209], [6.152, 5.327, -2.209], [4.614, 2.664, -2.209], [0.0, 0.0, -0.315], [7.69, 2.664, -0.315], [6.152, 5.327, -0.315], [4.614, 2.664, -0.315], [4.614, 0.888, 0.315], [6.152, 3.552, 0.315], [1.538, 0.888, 0.315], [3.076, 3.552, 0.315], [4.614, 0.888, 2.203], [6.152, 3.552, 2.203], [1.538, 0.888, 2.203], [3.076, 3.552, 2.203], [3.076, 1.776, 2.826], [4.614, 4.44, 2.826], [6.152, 1.776, 2.826], [7.69, 4.44, 2.826], [3.074, 1.774, 4.726], [4.614, 4.441, 4.726], [6.153, 1.775, 4.726], [7.689, 4.439, 4.724], [4.614, 0.888, 5.352], [6.151, 3.55, 5.352], [1.537, 0.887, 5.362], [3.076, 3.551, 5.352], [4.612, 0.88, 7.245], [3.071, 3.552, 7.245], [6.155, 3.552, 7.245], [1.538, 0.885, 7.261], [9.217, 5.32, 7.865], [7.688, 2.672, 7.864], [6.161, 5.319, 7.866], [4.613, 2.661, 7.86], [4.613, 2.66, 9.756], [9.223, 5.321, 9.778], [7.69, 2.666, 9.778], [6.156, 5.322, 9.778], [1.537, 0.885, 10.269], [4.614, 0.891, 10.463], [6.146, 3.545, 10.463], [3.082, 3.545, 10.464], [1.53, 0.888, 12.215], [7.687, 4.437, 12.263], [4.613, 2.663, 12.552], [1.522, 0.888, 14.913], [2.922, 3.636, 14.893], [6.294, 3.646, 14.9], [4.599, 0.706, 14.901], [7.678, 2.752, 17.227], [3.108, -0.021, 17.255], [6.079, -0.035, 17.237], [4.604, 2.663, 17.295], [4.606, 4.592, 19.719], [6.277, 1.695, 19.712], [2.938, 1.697, 19.715], [7.684, 4.434, 19.681]]}, "structure_relaxed_in_r2scan": {"lattice_angstrom": [[6.152, 0.0, 0.0], [3.076, 5.327, 0.0], [3.054, -0.013, 37.862]], "species": ["Ga", "Ga", "Ga", "Er", "Ga", "Er", "Ga", "Ga", "Ga", "Si", "Si", "Si", "Si", "C", "C", "C", "C", "Si", "Si", "Si", "Si", "C", "C", "C", "C", "Si", "Si", "Si", "Si", "C", "C", "C", "C", "Si", "Si", "Si", "Si", "C", "C", "C", "C", "Si", "Si", "Si", "Si", "C", "C", "C", "C", "Si", "Si", "Si", "Si", "C", "C", "C", "C", "Si", "Si", "Si", "Si", "C", "C", "C", "C", "Si", "Si", "Si", "Si", "C", "C", "C", "C", "Si", "Si", "Si", "Si", "C", "C", "C", "C", "Ga", "Er", "Er", "Er", "Ga", "Ga", "Ga", "Ga", "Ga", "Ga", "Er", "Ga", "Ga", "Ga", "Er"], "cartesian_positions_angstrom": [[1.545, 1.154, -16.159], [2.854, 3.427, -16.174], [6.378, 3.432, -16.159], [4.621, 0.894, -15.531], [4.611, 4.445, -14.458], [1.552, 2.677, -13.576], [3.274, 0.119, -12.815], [5.952, 0.132, -12.813], [4.625, 2.431, -12.815], [1.533, 2.663, -10.494], [6.145, 5.326, -10.377], [4.613, 2.674, -10.379], [3.082, 5.325, -10.379], [4.613, 0.89, -9.762], [1.536, 0.892, -9.774], [3.07, 3.55, -9.776], [6.153, 3.552, -9.774], [3.073, 3.552, -7.882], [4.613, 0.89, -7.869], [1.537, 0.89, -7.881], [6.152, 3.552, -7.881], [4.612, 4.441, -7.252], [6.152, 1.778, -7.251], [3.074, 1.778, -7.252], [7.689, 4.44, -7.252], [3.075, 1.777, -5.355], [4.613, 4.44, -5.357], [6.152, 1.777, -5.354], [7.689, 4.44, -5.355], [4.614, 0.889, -4.724], [6.152, 3.553, -4.723], [1.538, 0.889, -4.723], [3.075, 3.552, -4.723], [4.614, 0.888, -2.832], [6.152, 3.552, -2.832], [1.538, 0.888, -2.832], [3.076, 3.552, -2.832], [0.0, 0.0, -2.209], [7.69, 2.664, -2.209], [6.152, 5.327, -2.209], [4.614, 2.664, -2.209], [0.0, 0.0, -0.315], [7.69, 2.664, -0.315], [6.152, 5.327, -0.315], [4.614, 2.664, -0.315], [4.614, 0.888, 0.315], [6.152, 3.552, 0.315], [1.538, 0.888, 0.315], [3.076, 3.552, 0.315], [4.614, 0.888, 2.203], [6.152, 3.552, 2.203], [1.538, 0.888, 2.203], [3.076, 3.552, 2.203], [3.076, 1.776, 2.826], [4.614, 4.44, 2.826], [6.152, 1.776, 2.826], [7.69, 4.44, 2.826], [3.075, 1.775, 4.724], [4.614, 4.44, 4.724], [6.152, 1.776, 4.724], [7.689, 4.44, 4.723], [4.614, 0.889, 5.359], [6.15, 3.551, 5.359], [1.537, 0.888, 5.368], [3.076, 3.551, 5.358], [4.613, 0.883, 7.247], [3.071, 3.554, 7.246], [6.155, 3.554, 7.247], [1.537, 0.888, 7.264], [9.216, 5.321, 7.879], [7.689, 2.676, 7.879], [6.161, 5.321, 7.88], [4.613, 2.664, 7.876], [4.614, 2.665, 9.762], [9.231, 5.331, 9.783], [7.69, 2.66, 9.783], [6.148, 5.331, 9.783], [1.538, 0.889, 10.296], [4.613, 0.901, 10.492], [6.141, 3.546, 10.492], [3.086, 3.546, 10.492], [1.533, 0.891, 12.237], [7.691, 4.441, 12.171], [4.615, 2.666, 12.534], [1.521, 0.886, 14.902], [2.874, 3.656, 14.859], [6.322, 3.657, 14.841], [4.596, 0.674, 14.861], [7.682, 2.741, 17.187], [3.145, -0.04, 17.18], [6.106, -0.017, 17.218], [4.595, 2.663, 17.135], [4.603, 4.546, 19.546], [6.236, 1.72, 19.545], [2.959, 1.713, 19.55], [7.677, 4.438, 19.618]]}}], "notes_on_the_results": {"notes": ["the search could add or remove atoms at the chemical potentials given, as if from a reservoir, and the interface energy includes what that gained; had the two crystals been their only source, with pure elements left over, the same cells would give 1.79 J/m², or less if those elements reacted in turn"]}, "run_times": ["structure search with the learned potential PET-MAD (96 atoms): 491 s on 16 vCPUs (AMD EPYC).", "r²SCAN relaxation in our DFT code (96 atoms): 64 s on 16 vCPUs (AMD EPYC).", "r²SCAN single point in our DFT code (96 atoms): 185 s on 16 vCPUs (AMD EPYC)."]}